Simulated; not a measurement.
{"formula": "Al5Ge", "space_group": "Cmmm", "property": "electric field gradients and quadrupole couplings", "method": {"name": "r²SCAN", "program": "dft", "known_error": "In our tests on 74 crystals, 83 quadrupole couplings of various elements lay typically 10% from the measured ones, and within 25% four times in five, though small ones can be far off."}, "notes": ["The gradients are for atoms at rest. Vzz is the tensor's principal value of largest size. A coupling is the size of eQVzz/h, for the isotope's tabulated quadrupole moment Q (Stone, IAEA, INDC(NDS)-0833, 2021). A site's number counts its element's sites in the structure's order."], "caution": "Some of these results are doubtful; see the notes after them.", "structure": {"cell": {"a": 3.998, "b": 12.107, "c": 4.027}, "sites": [["Al", "2a", 0, 0, 0], ["Al", "4i", 0, 0.3309, 0], ["Al", "4j", 0, 0.1693, 0.5], ["Ge", "2c", 0.5, 0, 0.5]], "relaxed_in": "r²SCAN", "starting_structure": "a calculated one from the Alexandria database"}, "values": {"sites": {"Al1": {"Vzz_1e21_V_per_m2": -1.11, "asymmetry": 0.05, "Vzz_axis": "along b", "isotope": "27Al", "quadrupole_coupling_size_MHz": 3.92, "highest_NQR_line_MHz": 1.18}, "Al2": {"Vzz_1e21_V_per_m2": -0.52, "asymmetry": 0.4, "Vzz_axis": "along a", "isotope": "27Al", "quadrupole_coupling_size_MHz": 1.85, "highest_NQR_line_MHz": 0.54}, "Al3": {"Vzz_1e21_V_per_m2": -0.37, "asymmetry": 0.01, "Vzz_axis": "along c", "isotope": "27Al", "quadrupole_coupling_size_MHz": 1.31, "highest_NQR_line_MHz": 0.392}, "Ge": {"Vzz_1e21_V_per_m2": 0.96, "asymmetry": 0.06, "isotope": "73Ge", "quadrupole_coupling_size_MHz": 4.53, "highest_NQR_line_MHz": 0.754}}}, "ground_state": {"method": "r²SCAN", "program": "dft", "energy_above_hull_meV_per_atom": 105, "magnetic_order": "none"}, "notes_on_the_results": {"notes": ["At Al3, a coarser mesh of k-points changes the gradient by 9%.", "By Löwdin's projections, Al1's p orbital along the axis of Vzz holds 0.70 electrons, and the two across it 0.62 each on average; Al2's p orbital along the axis of Vzz holds 0.69 electrons, and the two across it 0.65 each on average; Al3's p orbital along the axis of Vzz holds 0.69 electrons, and the two across it 0.66 each on average. These counts move charge from anions to cations, so they compare only between sites with like neighbours, and to about 0.03 electron. In our tests an imbalance of under 0.2 electron followed the gradient poorly.", "At Ge, a coarser mesh of k-points may change the gradient by up to a quarter, or by 0.04 × 10²¹ V/m² where it is small."]}, "run_times": {"this_property": ["r²SCAN single point with electric field gradients (6 atoms, 4,200 k-points): 8 s on 16 vCPUs (AMD EPYC).", "r²SCAN single point with electric field gradients (6 atoms, 1,920 k-points): 16 s on 4 vCPUs (AMD EPYC).", "r²SCAN single point (6 atoms, 900 k-points): 9 s on 4 vCPUs (AMD EPYC).", "Together these used 3.8 vCPU-minutes."]}}